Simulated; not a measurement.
{"formula": "V2Ni3Ru", "space_group": "Cmmm", "property": "Mössbauer parameters", "of": {"nucleus": "99Ru"}, "method": {"name": "r²SCAN", "program": "dft", "known_error": "In our tests its isomer shifts missed 11 measured ones by 0.06 mm/s on average, of a range of 1.9."}, "notes": ["The parameters are for atoms at rest. Velocities are for the γ ray of 89.4 keV. The coupling is eQVzz, for the excited level's tabulated quadrupole moment Q of +231 mb (Stone, IAEA, INDC(NDS)-0833, 2021).", "The hyperfine field rests on the calculated magnetic order, leaves out its orbital and dipolar parts, which can be as large, and isn't given as a value. In our tests on two oxides, with parallel spins, it was 0.9 and 2.9 times the measured one.", "The isomer shift is against Ru metal, from the density at the nucleus by a straight line that is fitted to the measured shifts of 11 sites. Four of those are complex ions, which we calculated in salts of our own choice. We haven't compared this nucleus's calculated couplings with measured ones.", "The gradients are those of the magnetic state, whose order, uneven filling of the orbitals or slight distortion can give a site a gradient or an asymmetry that the structure's symmetry forbids."], "caution": "The crystal's structure or ground state is in some doubt; see the notes after the results.", "structure": {"cell": {"a": 3.54, "b": 10.712, "c": 3.721}, "sites": [["V", "4i", 0, 0.3386, 0], ["Ni", "2c", 0.5, 0, 0.5], ["Ni", "4j", 0, 0.1692, 0.5], ["Ru", "2a", 0, 0, 0]], "relaxed_in": "r²SCAN", "starting_structure": "a calculated one from the Alexandria database"}, "values": {"sites": {"Ru": {"isomer_shift_mm_per_s": 0.12, "quadrupole_coupling_mm_per_s": -0.38, "Vzz_1e21_V_per_m2": -4.96, "asymmetry": 0.06, "Vzz_axis": "along c", "contact_hyperfine_field_T": null}}}, "ground_state": {"method": "r²SCAN", "program": "dft", "energy_above_hull_meV_per_atom": 77, "magnetic_order": "antiferromagnetic"}, "notes_on_the_results": {"notes": ["At Ru the calculation gives a contact hyperfine field of size 3.7 T.", "By Löwdin's projections, Ru's d orbitals hold 7.44 electrons, and dxy + dx²−y² − (dxz + dyz)/2 − dz² is 0.00, with z along the axis of Vzz. These counts move charge from anions to cations, so they compare only between sites with like neighbours, and to about 0.03 electron. A positive imbalance makes Vzz more positive, but uneven p orbitals, which aren't counted, often outweigh it.", "The remaining notes are on the crystal's structure and ground state.", "DFT often gives a metal weak moments that the real one lacks, so this one's may not be real."]}, "run_times": {"this_property": ["r²SCAN single point with electric field gradients, 2 runs (12 atoms, spin-polarised): 39 s (768 k-points) and 48 s (1,296 k-points) on 16 vCPUs (AMD EPYC).", "r²SCAN single point (12 atoms, 768 k-points, spin-polarised): 50 s on 16 vCPUs (AMD EPYC).", "Together these used 37 vCPU-minutes."]}}